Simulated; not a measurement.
{"formula": "PrCuPb", "space_group": "P6_3/mmc", "property": "Bader charges", "method": {"name": "r²SCAN, with Bader's analysis of the density", "program": "our DFT code", "known_error": "In our tests on ten compounds of lanthanides with 4f in the core, our DFT code's charge on the lanthanide was 0.03 to 0.08 e higher than VASP's, and no other element's differed by more."}, "notes": ["A Bader charge is not an oxidation state: in a salt it's usually smaller, and in an alloy it also counts how the atoms share the space.", "Our own script averages the atoms' charges, and gives any maximum of the density on a bond between two like atoms of a non-metal or metalloid to those atoms.", "Electrons between the atoms, as in an electride, count as an atom's unless the density has a maximum there.", "The values leave out spin–orbit coupling.", "The remaining notes are on the crystal's structure and ground state.", "A real form can lie above another if it is made at high pressure or temperature. DFT can also misrank two forms, as r²SCAN puts rutile above anatase, and hcp Co above bcc.", "Pr is calculated as trivalent, with its 4f electrons held in the core, so their moment and levels are left out. Its PAW file is pslibrary's, regenerated with an added f projector that was set by agreement with VASP.", "The ground state's values with spin–orbit coupling are our DFT code's without it, plus the changes that VASP finds in r²SCAN, since our DFT code can't add it with our PAW files that hold 4f electrons in the core."], "structure": {"cell": {"a": 4.617, "c": 8.095}, "sites": [["Pr", "2a", 0, 0, 0], ["Cu", "2c", "1/3", "2/3", 0.25], ["Pb", "2d", "1/3", "2/3", 0.75]], "relaxed_in": "r²SCAN", "starting_structure": "a calculated one from the Materials Project"}, "values": {"mean_charges_e": {"Pr": 1.51, "Cu": -0.4, "Pb": -1.11}, "mean_basin_volumes_Å3": {"Pr": 22.6, "Cu": 19.2, "Pb": 32.9}}, "ground_state": {"method": "r²SCAN", "program": "our DFT code", "energy_above_hull_meV_per_atom": 46, "magnetic_order_without_4f_moments": "none"}, "notes_on_the_results": {"notes": ["The remaining notes are on the crystal's structure and ground state.", "The crystal lies 46 meV per atom above another structure of this formula, one from Alexandria in space group F-43m."]}, "run_times": {"this_property": ["Our DFT code, r²SCAN single point with Bader charges (6 atoms, 726 k-points): 16 s on 4 vCPUs (AMD EPYC)."]}}